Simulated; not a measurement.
{"formula": "LaZnAsO", "space_group": "P4/nmm", "property": "point defect", "of": {"defect": "Nd on La's site"}, "method": {"name": "HSE06 supercell at one k-point, with the atoms held where r²SCAN left them after a search in PBEsol, and corrected for its size, with the 4f electrons of Nd held in the core, as many as Nd³⁺ has", "program": "VASP 6.6.1, with our DFT code for the band gap and the permittivities, and pydefect 0.10.1 for the correction", "known_error": "This sort of defect wasn't checked systematically, but donors' levels deeper than 0.1 eV were 0.3 eV from measured ones on average, and anion vacancies' 0.5 eV; any level at which the 4f shell of Nd gains or loses an electron is missing, and so is any charge that needs one."}, "notes": ["Charges from +2 to −2 were calculated, in a supercell of 64 atoms whose images lie 11.6 Å apart. There, at one mean-value k-point, away from Γ, VASP relaxed 13 defect structures with PBEsol, and then, with r²SCAN, the best at each charge that the defect held. A relaxation stops, often at its first step in the second functional, once it is predicted to gain under 4 meV more in the first or 8 meV in the second, and that gain is counted. One that runs out of steps may have up to 50 meV left. The size correction (after Kumagai and Oba) uses a static permittivity of 20 to 26 by axis.", "VASP then ran HSE06 on one of the defect's structures and on the perfect cell, with the atoms held. Those are the states that were stable in r²SCAN or might become so, and the hybrid hasn't tested any other charge. The valence-band top is the perfect cell's highest level, moved by r²SCAN's step from its k-point to the true top, and the gap of 1.3 eV is HSE06's by our DFT code.", "The 4f electrons of Nd are held in the core, so any band edge, level or trapping that they would bring is left out.", "An electron that might trap itself beside it wasn't sought. Only the nearest neighbours are listed, so longer bonds may be left out."], "structure": {"origin_choice": 2, "cell": {"a": 4.09, "c": 9.109}, "sites": [["La", "2c", 0.25, 0.25, 0.3662], ["Zn", "2a", 0.75, 0.25, 0], ["As", "2c", 0.25, 0.25, 0.8314], ["O", "2b", 0.75, 0.25, 0.5]], "relaxed_in": "r²SCAN", "starting_structure": "a calculated one from the Materials Project"}, "values": {"host_band_gap_eV": 1.31, "stable_charges": [0], "transition_levels": []}, "ground_state": {"method": "r²SCAN", "program": "our DFT code", "energy_above_hull_meV_per_atom": 0, "magnetic_order": "none"}, "notes_on_the_results": {"notes": ["The defect is neutral at every Fermi level, with no level found in the gap. No positive state was found to be stable in the gap. No negative state was found to be stable in the gap.", "Counting from the valence-band top, the study from r²SCAN's energies, in the same gap, has no level in the gap.", "At a charge of 0, it has 4 O at 2.34 Å, where La had 4 O at 2.38 Å.", "The remaining notes are on the crystal's structure and ground state.", "At its size, the gap in r²SCAN is typically 20 to 40% too narrow, by our tests, and can be under half the real one."]}, "run_times": {"this_property": ["Our DFT code, r²SCAN single point (8 atoms, 64 k-points): 7 s on 4 vCPUs (AMD EPYC).", "Our DFT code, HSE06 single point with band energies (8 atoms, 147 k-points, bands at 3 k-points): 74 s on 16 vCPUs (AMD EPYC).", "Our DFT code, r²SCAN single point with band energies (8 atoms, 128 k-points, bands at 4 k-points): 8 s on 4 vCPUs (AMD EPYC).", "Our DFT code, r²SCAN DFPT Γ-point phonons, permittivity and Born charges with their ground state (8 atoms, 144 k-points, 1,152-point k-mesh for the density and further k-points of its own for the field's response): 57 s on 16 vCPUs (AMD EPYC).", "pydefect, finite-size charge corrections, 11 runs: 2 s each on 4 vCPUs (AMD EPYC), summing to 22 s.", "Its runs, timed or not, include those on the perfect crystal, and the semilocal search for the defect's structures."]}}